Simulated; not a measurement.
{"formula": "CdIn4As4S", "space_group": "R3m", "property": "point defect", "of": {"defect": "S on As's site", "site": ["As", "3a", 0, 0, 0.9504]}, "method": {"name": "HSE06 supercell at one k-point, with the atoms held where r²SCAN+rVV10 left them after a search in PBEsol, and corrected for its size", "program": "VASP 6.6.1, with our DFT code for the band gap and the permittivities, and pydefect 0.10.1 for the correction", "known_error": "This sort of defect wasn't checked systematically, but donors' levels deeper than 0.1 eV were 0.3 eV from measured ones on average, and anion vacancies' 0.5 eV."}, "notes": ["A shallow level's depth isn't the hybrid's own, since the model takes its mass and permittivity from the study in r²SCAN."], "caution": "Some of these results are doubtful; see the notes after them.", "values": {"host_band_gap_eV": 0.47, "stable_charges": [1, 0], "transition_levels": [{"charges": "+1/0", "above_valence_band_eV": 0.47, "below_conduction_band_eV": 0.0, "kind": "shallow donor"}]}, "structure": {"cell": {"a": 4.275, "c": 52.262}, "sites": [["Cd", "3a", 0, 0, 0], ["In", "3a", 0, 0, 0.1996], ["In", "3a", 0, 0, 0.3983], ["In", "3a", 0, 0, 0.6003], ["In", "3a", 0, 0, 0.7988], ["As", "3a", 0, 0, 0.1489], ["As", "3a", 0, 0, 0.5496], ["As", "3a", 0, 0, 0.7481], ["As", "3a", 0, 0, 0.9504], ["S", "3a", 0, 0, 0.3504]], "relaxed_in": "r²SCAN+rVV10", "starting_structure": "a calculated one from the Materials Project"}, "ground_state": {"method": "r²SCAN+rVV10", "program": "our DFT code", "energy_above_hull_meV_per_atom": 13, "magnetic_order": "none"}, "notes_on_the_results": {"notes": ["Charges from +1 to −1 were calculated, in a supercell of 70 atoms whose images lie 11.3 Å apart. There, at one mean-value k-point, away from Γ, VASP relaxed twelve defect structures with PBEsol, and then, with r²SCAN+rVV10, the best at each charge that the defect held. A relaxation stops, often at its first step in the second functional, once it is predicted to gain under 4 meV more in the first or 8 meV in the second, and that gain is counted. One that runs out of steps may have up to 50 meV left. The size correction (after Kumagai and Oba) uses a static permittivity of 12.6 to 12.9 by axis, from our DFT code's perturbation theory with r²SCAN. That functional gives this crystal a direct gap of only 0.19 eV, so the permittivity is a rough one, from a coarse k-mesh that avoids the points of high symmetry. Of three sites it is on the one that is lowest at a charge of +1, by 0.34 and 0.48 eV in PBEsol. Its other charges were started only there, and on another site its levels may differ. Of the four sites that As has, only three were calculated.", "VASP then ran HSE06 on two of the defect's structures and on the perfect cell, with the atoms held. Those are the states that were stable in r²SCAN or might become so, and the hybrid hasn't tested any other charge. The valence-band top is the perfect cell's highest level, moved by r²SCAN's step from its k-point to the true top, and the gap of 0.5 eV is HSE06's by our DFT code.", "As the Fermi level rises through the gap, the defect's charge goes from +1 to 0. (+1/0) is shallow: no deeper state of its electron was found, and a hydrogen-like model with a calculated band mass of 0.059 free-electron masses binds it by under 0.01 eV. No negative state was found to be stable in the gap.", "Counting from the valence-band top, the study from r²SCAN+rVV10's energies, in the same gap, has (+1/0) shallow, under 0.01 eV from the conduction-band bottom by a hydrogen-like model.", "At a charge of +1, it has 1 Cd at 2.60 Å and 3 In at 2.64 Å, where As had 1 Cd at 2.59 Å and 3 In at 2.62 Å.", "In HSE06 some of the charge is in a band at a charge of 0, so that state is left out.", "At a charge of −1 the extra electrons spread widely from each of the search's usual starting structures that settled in PBEsol, whose conduction band lies too low. So four distorted starting structures were relaxed again at a k-point where that band lies 0.28 eV higher. None gave a settled structure with those electrons localised in the gap. A DX centre isn't ruled out.", "These further numbers aren't settled. A state at a charge of 0 isn't counted, since some of the charge is in a band. If it is counted, then by HSE06's own states, at +1 and 0, (+1/0) lies 1.18 eV inside the conduction band. The energy of so spread an electron depends on the cell. At its one k-point, the perfect crystal's lowest empty level lies 1.43 eV above the conduction-band bottom, and the electron gains up to 0.07 eV by exchange with itself.", "With so narrow a gap in r²SCAN the bands are far from parabolic, so the band mass is rough, and so is a shallow level's depth. Only the nearest neighbours are listed, so longer bonds may be left out.", "The remaining notes are on the crystal's structure and ground state.", "In r²SCAN+rVV10, a gap as narrow as this crystal's is often half the real one, or less."]}, "run_times": {"this_property": ["Our DFT code, r²SCAN single point, 2 runs (10 atoms): 8 s (49 k-points) and 16 s (169 k-points) on 4 vCPUs (AMD EPYC).", "Our DFT code, r²SCAN single point with band energies, 4 runs (10 atoms, 100 k-points): from 12 s (bands at 8 k-points) to 32 s (bands at 55 k-points) on 4 vCPUs, summing to 70 s.", "Our DFT code, HSE06 single point (10 atoms, 64 k-points): 59 s on 16 vCPUs (AMD EPYC).", "Our DFT code, HSE06 single point with band energies (10 atoms, 64 k-points, bands at 3 k-points): 1.8 min on 16 vCPUs (AMD EPYC).", "Our DFT code, r²SCAN DFPT permittivity and Born charges with their ground state (10 atoms, 25 k-points): 3.0 min on 4 vCPUs (AMD EPYC 9R45).", "Our DFT code, r²SCAN DFPT Γ-point phonons with their ground state (10 atoms, 25 k-points): 42 min on 4 vCPUs (Intel Xeon 6975P-C).", "pydefect, finite-size charge corrections, 12 runs: 2 to 4 s each on 4 vCPUs (AMD EPYC), summing to 27 s.", "Its runs, timed or not, include those on the perfect crystal, and the semilocal search for the defect's structures."]}}